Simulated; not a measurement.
{"formula": "Cs2MgMnH6", "space_group": "P-3m1", "property": "relaxed structure and formation energy", "method": {"name": "r²SCAN", "program": "dft", "known_error": "On compounds other than oxides and halides in our tests, it missed measured formation enthalpies by 0.06 eV per atom and volumes by 1.6% on average. Its competing phases and elements may have used any of our builds. Put on one zero, their energies agreed within 0.13 meV per atom in nine of ten, but about one magnetic run in fifty ended in another state."}, "notes": ["A learned potential took the relaxation's first steps, and DFT finished it. No distortion of lower symmetry was looked for, except any that an order of spins or orbitals brings, so the crystal may be unstable against one.", "The hull is built from a list of measured and predicted phases of these elements, in the same method. Most of those were relaxed by a learned potential and then loosely by DFT, which in a few left the potential's cell as it was.", "In our tests the cohesive energies of 22 transition metals missed by 0.4 eV per atom on average, and a compound carries its elements' errors in proportion.", "The formation energy leaves out zero-point energy, which matters with so much hydrogen.", "Our list of phases has no other structure of this formula, so none was compared.", "Its gap is called direct or indirect in the zone of the magnetic cell, which is twice as large as the crystal's primitive cell and folds its bands.", "r²SCAN can choose the wrong magnetic order, or give one to a crystal that really has none."], "caution": "Some of these results are doubtful; see the notes after them.", "values": {"formation_energy_eV_per_atom": -0.266, "energy_above_hull_meV_per_atom": 7, "cohesive_energy_eV_per_atom": 2.3, "band_gap_eV": 1.0, "gap_is_direct": false, "least_direct_gap_eV": 1.02, "density_g_per_cm3": 3.41, "volume_Å3_per_atom": 17.07, "magnetic_order": "antiferromagnetic", "kind_of_order_is_decided_in_this_method": true, "net_moment_μB_per_formula_unit": 0.0, "dimensions_of_bonding": 3, "is_polar": false, "nearest_neighbours_Å": {"Mn–H": 1.71, "Mg–H": 1.99, "Cs–H": 3.14}, "neighbours": {"Cs": "12 H (3 at 3.14, 6 at 3.20 and 3 at 3.58 Å) [distorted CsH₁₂ anticuboctahedron]", "Mg": "6 H at 1.99 Å", "Mn": "6 H at 1.71 Å [MnH₆ octahedron]", "H": "1 Mn at 1.71 Å, 1 Mg at 1.99 Å and 4 Cs (1 at 3.14, 2 at 3.20 and 1 at 3.58 Å)"}, "shortest_distances_of_other_pairs_Å": {"Mg–Mn": 2.45, "Cs–Mn": 3.83, "Cs–Mg": 3.89}, "lowest_mixture_of_other_formulas": [{"formula": "Cs3Mn2H9", "space_group": "P6_3/mmc", "share_of_atoms": 0.449, "formation_energy_eV_per_atom": -0.217, "structure_is_by_analogy": true}, {"formula": "Cs4Mg3H10", "space_group": "Cmce", "share_of_atoms": 0.441, "formation_energy_eV_per_atom": -0.346, "structure_is_from": "the Materials Project"}, {"formula": "Mg3MnH7", "space_group": "P6_3/mmc", "share_of_atoms": 0.082, "formation_energy_eV_per_atom": -0.282, "structure_is_from": "the Materials Project"}, {"formula": "Mn", "share_of_atoms": 0.028}], "energy_above_that_mixture_meV_per_atom": 7}, "structure": {"cell": {"a": 6.338, "c": 4.907}, "sites": [["Cs", "2d", "1/3", "2/3", 0.2663], ["Mg", "1a", 0, 0, 0], ["Mn", "1b", 0, 0, 0.5], ["H", "6i", 0.1251, 0.8749, 0.7061]], "relaxed_in": "r²SCAN", "before_relaxation": {"source": "a guess, made by putting other elements into another crystal's structure, and relaxing or resizing it with learned potentials", "space_group": "P-3m1", "cell": {"a": 6.376, "c": 4.918}, "sites": [["Cs", "2d", "1/3", "2/3", 0.2643], ["Mg", "1a", 0, 0, 0], ["Mn", "1b", 0, 0, 0.5], ["H", "6i", 0.1252, 0.8748, 0.7027]]}}, "notes_on_the_results": {"notes": ["Through its 6 H, Mg shares faces with 2 Mn. Through its 6 H, Mn shares faces with 2 Mg. That count leaves out Cs.", "The formation energy is relative to bcc Cs, hcp Mg, antiferromagnetic δ-Mn (lower in r²SCAN than its usual form) and H₂ molecules.", "The relaxed crystal is itself among the listed phases, one built by analogy with a form of Cs₂LiMnH₆.", "In its magnetic order, a distortion strains the crystal by up to 0.9% and shifts atoms by up to 0.03 Å, which is averaged out in the structure that is given.", "Without a U, the gap in r²SCAN of a compound with moments on an open d shell can be several times too narrow."]}, "run_times": {"relaxation_and_ground_state": ["The learned potential PET-OMat, first guess at the structure, which DFT may not use (10 atoms): 8 s on 4 vCPUs (Intel Xeon).", "r²SCAN single point, 4 runs (10 atoms, spin-polarised): from 15 s (243 k-points, light settings) to 55 s (80 k-points) on 4 vCPUs (AMD EPYC), summing to 1.7 min.", "r²SCAN single point, 2 runs (spin-polarised): 12 s (10 atoms, 576 k-points) and 42 s (20 atoms, 144 k-points, light settings) on 16 vCPUs (AMD EPYC).", "r²SCAN relaxation (10 atoms, 252 k-points, spin-polarised, 5 steps): 32 s on 16 vCPUs (AMD EPYC).", "r²SCAN single point, 5 runs (10 atoms, light settings): from 8 s (243 k-points) to 16 s (288 k-points, spin-polarised) on 4 vCPUs (AMD EPYC), summing to 63 s.", "r²SCAN single point, 9 runs (20 atoms, spin-polarised): from 7 s (108 k-points, light settings) to 19 s (135 k-points) on 16 vCPUs (AMD EPYC), summing to 1.8 min.", "r²SCAN relaxation, 2 runs (20 atoms, spin-polarised): 14 s (60 k-points, 5 steps) and 14 s (45 k-points, 6 steps) on 16 vCPUs (AMD EPYC).", "r²SCAN single point with band energies, 2 runs (20 atoms, 135 k-points, spin-polarised): 21 s (bands at 85 k-points) and 38 s (bands at 59 k-points) on 16 vCPUs.", "Together these used 87 vCPU-minutes."]}}